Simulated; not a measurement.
{"material": "amorphous Hf₀.₇Ti₀.₃O₂ on GaN", "family": "amorphous insulators on GaN and silicon carbide", "design": {"channel": "GaN", "host": "Hf", "guest": "Ti", "share": 0.3, "nitrogen": 0}, "what": "one cell of amorphous Hf₀.₇Ti₀.₃O₂", "formula": "Hf23Ti10O66", "method": "Quenched from the melt with the learned potential PET-MAD, which also gave the vibrations, and relaxed with its cell in r²SCAN (our DFT code). The gap with vibrations is from one snapshot, so its difference from the gap at rest is noisy. A gap is at Γ. It passes over one filled level for every 20 anions, and up to as many empty ones that are spread over fewer than ten atoms. The optical permittivity is from r²SCAN in VASP.", "check_against_measurements": {"summary": "Barriers for holes were compared with 18 photoemission values from three groups, mostly of simple oxides on GaN. A change of insulator within one group's values was 0.63 eV off, against 1.03 eV for predicting no change, but among the metal oxides alone it was hardly better than predicting no change. Barriers for electrons failed the same check (1.6 eV off, no better than no change), and oxynitrides, the interface's own dipole and the other properties are unchecked.", "properties": {"barrier for holes": {"bar": "missed, with an error in a change of 0.63 eV, where 0.5 was allowed and predicting no change gives 1.03", "least_change_taken_as_resolved": "0.65 eV"}}, "failed": {"barrier for electrons": "an error in a change of 1.63 eV, against a bar of 0.50 and 1.60 for predicting no change"}}, "known_limit": "Against 12 measured cases on GaN and SiC, ten of this method's conduction edges were within about 0.8 eV, as often high as low. MgO's was about 3 eV too low, and that of an oxide of Al and Ti 1.5 eV too high. So a change in the barrier for electrons between insulators was no better than predicting none.", "caveats": ["By our own rule, a cell is partly crystallised if its cations' strongest Bragg peak is over half a perfect crystal's. Glassy ones have 0.15 to 0.4 of it, and some lie between.", "The hybrid's gaps of these glasses can miss those of real films by about 2 eV either way. Silica's is 9.9 eV against a measured 8.9 (Afanas'ev and Stesmans, 2000), and MgO's barriers on GaN are 2.3 eV for holes and 0.1 for electrons, against a measured 1.2 and 2.8 (Supardan and colleagues, 2019)."], "quench_ps": 14.7, "partly_crystallised": false, "density_g_cm3": 7.228, "optical_permittivity_zz": 4.22, "gap_ev": {"r2scan": 3.623, "hse06": 4.876, "dielectric_dependent_pbe0": 5.52, "dielectric_dependent_pbe0_with_vibrations": 5.37}, "cations": {"Hf": {"anions_around": 6.304, "median_bond_angstrom": 2.104}, "Ti": {"anions_around": 5.4, "median_bond_angstrom": 1.931}}, "largest_force_left_ev_angstrom": 0.045, "structure_from_learned_potential": {"lattice_angstrom": [[10.91, 0.0, 0.0], [0.0, 10.91, 0.0], [0.0, 0.0, 10.91]], "sites_fractional": [["O", 0.7929, 0.2195, 0.4823], ["Hf", 0.7698, 0.2656, 0.2923], ["Hf", 0.9682, 0.1067, 0.4999], ["Hf", 0.961, 0.4832, 0.4851], ["O", 0.5656, 0.2614, 0.6309], ["O", 0.8991, 0.9873, 0.0706], ["O", 0.3622, 0.47, 0.3536], ["Hf", 0.2391, 0.3856, 0.4746], ["Hf", 0.5026, 0.7787, 0.1006], ["Ti", 0.7808, 0.4845, 0.7219], ["O", 0.849, 0.5963, 0.8456], ["O", 0.7618, 0.715, 0.3641], ["Hf", 0.2727, 0.4153, 0.9673], ["Ti", 0.0267, 0.4077, 0.1984], ["O", 0.1576, 0.5303, 0.5592], ["O", 0.3239, 0.698, 0.6693], ["O", 0.0606, 0.7701, 0.689], ["O", 0.0523, 0.7992, 0.9429], ["Hf", 0.8079, 0.6007, 0.0338], ["O", 0.1646, 0.4823, 0.1095], ["Ti", 0.6769, 0.891, 0.6884], ["Hf", 0.9237, 0.7681, 0.803], ["O", 0.4536, 0.1726, 0.1863], ["O", 0.6067, 0.9404, 0.0999], ["O", 0.5266, 0.809, 0.7048], ["O", 0.6823, 0.0597, 0.6317], ["O", 0.7048, 0.4468, 0.9817], ["O", 0.8584, 0.2266, 0.1313], ["O", 0.2744, 0.8951, 0.5539], ["Hf", 0.0647, 0.3057, 0.7136], ["O", 0.3893, 0.3901, 0.1324], ["O", 0.1139, 0.4805, 0.3349], ["Ti", 0.3714, 0.8954, 0.698], ["O", 0.9101, 0.124, 0.3192], ["O", 0.5353, 0.6149, 0.4658], ["O", 0.2266, 0.7293, 0.367], ["O", 0.1267, 0.0517, 0.4239], ["Hf", 0.2596, 0.1714, 0.1707], ["O", 0.2557, 0.2396, 0.0088], ["O", 0.487, 0.2217, 0.8555], ["O", 0.464, 0.7342, 0.9273], ["O", 0.9815, 0.6715, 0.4796], ["Ti", 0.8522, 0.7835, 0.495], ["O", 0.4466, 0.4693, 0.9102], ["O", 0.4085, 0.6204, 0.1481], ["O", 0.9082, 0.9353, 0.5086], ["Hf", 0.8412, 0.3116, 0.964], ["O", 0.6397, 0.6409, 0.1047], ["O", 0.0523, 0.319, 0.5065], ["Hf", 0.5671, 0.4582, 0.5441], ["O", 0.618, 0.3657, 0.1966], ["O", 0.9186, 0.6696, 0.1638], ["Ti", 0.6332, 0.1583, 0.5002], ["O", 0.922, 0.4519, 0.0707], ["O", 0.8198, 0.7854, 0.9891], ["O", 0.3271, 0.008, 0.2997], ["O", 0.0866, 0.2514, 0.1978], ["O", 0.2595, 0.6039, 0.8932], ["O", 0.6673, 0.1107, 0.3173], ["Hf", 0.1735, 0.7149, 0.5604], ["O", 0.2359, 0.3473, 0.7922], ["O", 0.1529, 0.7375, 0.1382], ["O", 0.9979, 0.3043, 0.8816], ["O", 0.5152, 0.8283, 0.2894], ["O", 0.5991, 0.5345, 0.717], ["Hf", 0.5197, 0.0201, 0.2651], ["Hf", 0.1969, 0.8825, 0.254], ["Hf", 0.6406, 0.1666, 0.7871], ["Ti", 0.9821, 0.0884, 0.1778], ["O", 0.7955, 0.746, 0.6552], ["Hf", 0.2375, 0.7705, 0.9624], ["O", 0.0027, 0.1444, 0.6741], ["O", 0.489, 0.0715, 0.4478], ["Hf", 0.3833, 0.2578, 0.7118], ["O", 0.8208, 0.9201, 0.7981], ["Hf", 0.2988, 0.071, 0.4862], ["O", 0.6645, 0.864, 0.5121], ["Hf", 0.5443, 0.4817, 0.0698], ["O", 0.0106, 0.898, 0.2492], ["O", 0.1474, 0.0323, 0.1352], ["Hf", 0.2546, 0.5849, 0.2452], ["O", 0.7629, 0.4807, 0.5495], ["O", 0.9496, 0.4533, 0.6749], ["O", 0.8905, 0.4093, 0.3207], ["O", 0.609, 0.9844, 0.8352], ["O", 0.7584, 0.3301, 0.7806], ["O", 0.2452, 0.2268, 0.5833], ["Ti", 0.6088, 0.7494, 0.4071], ["O", 0.5787, 0.3213, 0.4107], ["O", 0.3367, 0.863, 0.104], ["O", 0.3058, 0.2471, 0.3501], ["Hf", 0.7412, 0.9635, 0.9698], ["Ti", 0.4577, 0.3268, 0.2772], ["Hf", 0.4397, 0.6221, 0.7889], ["O", 0.2827, 0.8916, 0.8328], ["O", 0.39, 0.4172, 0.6004], ["O", 0.7529, 0.1472, 0.9352], ["O", 0.3875, 0.0666, 0.6699], ["Ti", 0.9737, 0.8096, 0.106]]}, "structure_after_r2scan": {"lattice_angstrom": [[10.759, 0.228, 0.143], [0.228, 10.787, -0.097], [0.143, -0.097, 11.172]], "sites_fractional": [["O", 0.7942, 0.2176, 0.4848], ["Hf", 0.7669, 0.2705, 0.2954], ["Hf", 0.9683, 0.1075, 0.4939], ["Hf", 0.9567, 0.484, 0.4831], ["O", 0.5711, 0.2616, 0.6276], ["O", 0.8977, 0.9895, 0.0659], ["O", 0.3608, 0.4715, 0.3496], ["Hf", 0.2383, 0.3826, 0.4681], ["Hf", 0.5034, 0.7818, 0.1054], ["Ti", 0.78, 0.4843, 0.7231], ["O", 0.8464, 0.5954, 0.8449], ["O", 0.7677, 0.7062, 0.3735], ["Hf", 0.2758, 0.4128, 0.9653], ["Ti", 0.0248, 0.4153, 0.1973], ["O", 0.1557, 0.5274, 0.5577], ["O", 0.325, 0.6927, 0.6721], ["O", 0.0632, 0.7715, 0.6907], ["O", 0.0517, 0.797, 0.9464], ["Hf", 0.8083, 0.6022, 0.0323], ["O", 0.1636, 0.4867, 0.1078], ["Ti", 0.6741, 0.8902, 0.6968], ["Hf", 0.9266, 0.766, 0.8066], ["O", 0.4606, 0.1708, 0.187], ["O", 0.6039, 0.9436, 0.1001], ["O", 0.5235, 0.8056, 0.7166], ["O", 0.6844, 0.0547, 0.6331], ["O", 0.7057, 0.4486, 0.9798], ["O", 0.8503, 0.2265, 0.1303], ["O", 0.2775, 0.8889, 0.5559], ["Hf", 0.0669, 0.3038, 0.708], ["O", 0.3894, 0.3901, 0.1317], ["O", 0.1103, 0.4854, 0.3327], ["Ti", 0.3659, 0.8908, 0.7017], ["O", 0.9208, 0.1395, 0.3172], ["O", 0.5338, 0.6105, 0.4629], ["O", 0.2205, 0.7323, 0.3679], ["O", 0.1299, 0.0315, 0.4176], ["Hf", 0.2642, 0.1715, 0.1671], ["O", 0.262, 0.2378, 0.0092], ["O", 0.4829, 0.2263, 0.8437], ["O", 0.4704, 0.7301, 0.9367], ["O", 0.9822, 0.6733, 0.4862], ["Ti", 0.8477, 0.7854, 0.5003], ["O", 0.4497, 0.469, 0.9152], ["O", 0.4067, 0.6239, 0.1504], ["O", 0.8985, 0.9402, 0.5022], ["Hf", 0.842, 0.3086, 0.964], ["O", 0.6419, 0.6399, 0.1125], ["O", 0.0513, 0.317, 0.498], ["Hf", 0.568, 0.4551, 0.5431], ["O", 0.6175, 0.3706, 0.1973], ["O", 0.9169, 0.6706, 0.1606], ["Ti", 0.6385, 0.1519, 0.5006], ["O", 0.9223, 0.4485, 0.0683], ["O", 0.8164, 0.7866, 0.9892], ["O", 0.3331, 0.0049, 0.302], ["O", 0.0861, 0.258, 0.191], ["O", 0.2613, 0.6084, 0.8975], ["O", 0.6781, 0.1044, 0.3217], ["Hf", 0.1769, 0.712, 0.5616], ["O", 0.237, 0.347, 0.7915], ["O", 0.1506, 0.7435, 0.1436], ["O", 0.9978, 0.2974, 0.8726], ["O", 0.5268, 0.8284, 0.2897], ["O", 0.5941, 0.5305, 0.7145], ["Hf", 0.5286, 0.0207, 0.2684], ["Hf", 0.1899, 0.891, 0.2635], ["Hf", 0.6446, 0.1706, 0.7838], ["Ti", 0.9788, 0.0916, 0.1727], ["O", 0.7977, 0.749, 0.6614], ["Hf", 0.239, 0.7756, 0.9714], ["O", 0.0055, 0.1436, 0.6625], ["O", 0.4901, 0.0746, 0.449], ["Hf", 0.3828, 0.2551, 0.7008], ["O", 0.8234, 0.9221, 0.8024], ["Hf", 0.3009, 0.0605, 0.4861], ["O", 0.6555, 0.8547, 0.5215], ["Hf", 0.5426, 0.4854, 0.0714], ["O", 0.9998, 0.9087, 0.2448], ["O", 0.1487, 0.0347, 0.138], ["Hf", 0.2487, 0.5881, 0.2434], ["O", 0.7638, 0.4796, 0.5514], ["O", 0.9504, 0.4535, 0.6715], ["O", 0.8859, 0.4127, 0.321], ["O", 0.6083, 0.9885, 0.8369], ["O", 0.7606, 0.33, 0.7802], ["O", 0.2431, 0.2233, 0.5781], ["Ti", 0.6091, 0.7448, 0.4098], ["O", 0.5852, 0.3196, 0.4063], ["O", 0.3346, 0.8665, 0.11], ["O", 0.301, 0.2487, 0.3409], ["Hf", 0.7387, 0.9679, 0.9705], ["Ti", 0.4575, 0.331, 0.2733], ["Hf", 0.4398, 0.6237, 0.7963], ["O", 0.2804, 0.8897, 0.8387], ["O", 0.3882, 0.4092, 0.5878], ["O", 0.7474, 0.1517, 0.9345], ["O", 0.3862, 0.0598, 0.6679], ["Ti", 0.9714, 0.812, 0.1067]]}, "run_times": ["r²SCAN and HSE06 on the channel's crystal in our DFT code (4 atoms): 11 s on 16 vCPUs (Intel Xeon).", "melt, quench and vibrations of the glass with PET-MAD, 6 runs (99 atoms): 1,071 to 1,687 s each on 4 vCPUs (AMD EPYC, Intel Xeon).", "r²SCAN relaxation of the glass in our DFT code, 6 runs (99 atoms): 210 to 593 s each on 16 vCPUs (AMD EPYC).", "levels of the glass in our DFT code, once with HSE06 and twice with dielectric-dependent PBE0, 6 runs (99 atoms): 359 to 707 s each on 16 vCPUs (AMD EPYC, Intel Xeon).", "melt and quench of the insulator on the channel with PET-MAD, 10 runs (285 atoms): 760 to 2,083 s each on 16 vCPUs (AMD EPYC, Intel Xeon).", "r²SCAN relaxation of the stack in our DFT code, 10 runs (375 atoms): 418 to 1,786 s each on 16 vCPUs (AMD EPYC, Intel Xeon)."]}